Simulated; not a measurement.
{"material": "amorphous Si₅₆Ca₄₄ oxide", "nominal_atomic_percent": {"Ca": 17.19, "O": 60.94, "Si": 21.88}, "how_its_cells_were_made": "The learned potential PET-MAD-S 1.6 cooled 6 melts of about 100 atoms (starting temperature 3600 to 4000 K) at 79 to 88 K/ps, with its pressure corrected to DFT's, to 45% of their starting temperature, and then to 300 K in a few ps. VASP, in r²SCAN+rVV10 without spin, then relaxed each glass's atoms and volume at 0 K. Springs kept the hot anions from pairing. So fast a quench leaves more disorder than a real glass has, and the composition may really crystallise or unmix.", "cell": "Number 4 of 6. One cell's values scatter about the glass's.", "atoms_in_the_cell": {"Ca": 17, "O": 61, "Si": 22}, "structure": {"method": "A learned potential's quench, last relaxed in r²SCAN+rVV10 by our DFT code.", "cubic_cell_side_angstrom": 11.045, "positions_angstrom": {"Ca": [[9.75, 8.24, 3.31], [1.42, 3.87, 0.98], [4.43, 4.12, 5.23], [3.95, 4.23, 9.54], [4.44, 1.96, 1.73], [0.34, 10.08, 0.35], [3.32, 9.48, 9.64], [0.29, 5.04, 3.62], [3.15, 9.92, 2.26], [4.57, 6.46, 1.97], [0.57, 6.9, 0.27], [7.41, 0.51, 9.47], [8.61, 9.13, 6.51], [2.72, 0.75, 6.63], [3.01, 7.61, 5.64], [8.56, 5.62, 5.64], [10.92, 1.02, 4.06]], "O": [[8.26, 3.83, 1.81], [8.47, 8.59, 9.61], [3.04, 2.51, 10.9], [5.96, 8.36, 3.18], [2.44, 5.25, 5.48], [9.04, 1.8, 10.45], [0.83, 2.86, 2.9], [7.24, 4.38, 9.36], [4.56, 1.85, 5.59], [5.55, 10.76, 4.2], [5.52, 10.43, 1.68], [10.29, 9.76, 5.03], [10.88, 6.28, 9.02], [6.96, 8.47, 0.73], [10.79, 5.23, 5.83], [9.73, 8.2, 0.88], [8.56, 10.47, 0.47], [5.73, 5.97, 4.27], [8.35, 6.95, 7.52], [1.75, 2.03, 5.1], [7.67, 3.52, 6.85], [3.26, 7.88, 3.39], [0.69, 7.26, 3.89], [10.54, 5.18, 1.29], [5.6, 10.17, 10.11], [9.59, 1.79, 5.92], [1.39, 8.54, 1.67], [7.15, 1.09, 5.67], [10.83, 8.64, 7.28], [2.66, 0.7, 8.87], [1.94, 9.59, 5.74], [6.18, 2.09, 8.62], [0.36, 0.15, 6.83], [2.08, 6.0, 1.98], [9.02, 5.99, 3.14], [3.92, 8.53, 7.74], [5.34, 8.17, 5.68], [1.3, 4.32, 7.8], [5.38, 5.09, 0.16], [8.9, 0.0, 7.76], [7.9, 10.13, 2.97], [3.42, 3.43, 3.2], [10.43, 10.57, 2.33], [5.17, 10.64, 6.72], [1.96, 5.26, 10.17], [1.14, 8.47, 9.55], [8.86, 1.46, 2.57], [4.29, 8.39, 0.58], [0.64, 1.4, 10.58], [6.66, 8.85, 7.85], [7.82, 7.73, 4.89], [6.32, 2.2, 2.72], [2.73, 0.95, 2.9], [6.49, 6.82, 9.58], [1.52, 6.82, 7.24], [8.15, 3.24, 4.36], [5.21, 4.34, 7.58], [10.9, 3.8, 10.04], [8.02, 5.89, 0.45], [2.53, 10.9, 0.26], [10.57, 2.08, 8.28]], "Si": [[5.59, 9.31, 0.38], [6.28, 9.95, 3.04], [6.51, 3.55, 8.12], [2.26, 2.35, 3.6], [2.3, 1.16, 10.35], [6.28, 7.45, 4.53], [8.08, 2.4, 5.75], [10.41, 2.24, 9.89], [0.72, 4.88, 9.2], [5.59, 0.66, 5.54], [8.45, 8.8, 0.18], [8.97, 5.28, 1.67], [1.84, 7.41, 2.77], [7.79, 2.7, 2.81], [10.06, 0.95, 7.28], [5.25, 9.04, 7.07], [0.42, 9.69, 6.13], [6.79, 5.47, 10.49], [1.2, 5.33, 6.49], [0.56, 7.62, 8.31], [8.93, 11.0, 2.01], [7.5, 7.65, 8.65]]}}, "density": {"method": "The volume that VASP's r²SCAN+rVV10 gave after the learned potential's quench.", "known_error": "It was 4% from the measured density (root mean square) in 45 oxide glasses and dense films.", "g_per_cm3": 2.8}, "thermal_conductivity": {"method": "Calculated by the harmonic theory of Allen and Feldman, in r²SCAN+rVV10 without spin, by our plane-wave PAW DFT code. That relaxed the cell's atoms again at its volume, to 0.003 eV/Å, and found its force constants by perturbation theory, at 500 eV and Γ. They were interpolated to 4×4×4 wavevectors, with the long-ranged forces of the Born charges. A mode's diffusivity sums its couplings to the others by the heat flux, and we gave that sum's delta function a Gaussian's standard deviation of 1.3 meV, which is four spacings of the lower half of the modes. The modes have Bose–Einstein statistics, and the structure is frozen at every temperature. Anharmonicity, the long free paths of sound waves, any electrons' heat and a film's interfaces are left out.", "known_error": "It usually reads low, and it failed its check on films. For about 55 bulk oxide glasses at room temperature, it gave a median 0.8 of the measured value, and 0.65 to 1.1 for eight in ten. About a quarter of those were measured as diffusivities, which we multiplied by our own heat capacities. For 19 oxide and nitride films the median was 0.8 too, but that range was 0.5 to 1.6, and it predicted the changes between one laboratory's films no better than assuming none. In–Zn and In–Ga–Zn oxides read 0.45 to 0.75, and no oxide of Hf or Zr could be checked. Other temperatures are nearly unchecked, and the cold values can be much lower still, as Si₃N₄'s was at 100 K.", "at_300_k_w_per_m_k": 0.81, "along_x_y_and_z_at_300_k_w_per_m_k": [0.682, 0.813, 0.935], "by_temperature_w_per_m_k": {"100 K": 0.444, "150 K": 0.597, "200 K": 0.695, "250 K": 0.762, "300 K": 0.81, "400 K": 0.874, "500 K": 0.913, "600 K": 0.938}}, "dielectric_response": {"method": "Perturbation theory in r²SCAN+rVV10 by our DFT code, on a shifted 2×2×2 mesh, with the ions' part from the harmonic modes at Γ. One soft mode can dominate that part in a cell.", "known_error": "These weren't themselves checked against measurements. In 356 oxide cells both constants were a median 2% above those of a method in VASP, whose static constant erred by about 25% against measured oxides. That one was 1.6 to 1.8 times too high for five of nine films with much La or Zr, and only 0.4 to 0.6 of the four highest measured constants, those of Nb₂O₅, SrTa₂O₆, LaLuO₃ and a bismuth borate.", "electronic_dielectric_constant": 2.66, "static_dielectric_constant": 7.85, "mean_born_charges_e": {"Ca": 2.35, "O": -1.76, "Si": 3.07}}, "run_times": ["r²SCAN+rVV10 relaxation, perturbation theory with a field and Allen–Feldman sums in our DFT code (100 atoms): 400 s on 16 vCPUs (AMD EPYC)."]}